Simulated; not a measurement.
{"formula": "SrCu2Zn", "space_group": "R3m", "property": "electric field gradients and quadrupole couplings", "method": {"name": "r²SCAN", "program": "dft", "known_error": "In our tests on 74 crystals, 83 quadrupole couplings of various elements lay typically 10% from the measured ones, and within 25% four times in five, though small ones can be far off."}, "notes": ["The gradients are for atoms at rest. Vzz is the tensor's principal value of largest size. A coupling is the size of eQVzz/h, for the isotope's tabulated quadrupole moment Q (Stone, IAEA, INDC(NDS)-0833, 2021). A site's number counts its element's sites in the structure's order."], "caution": "Some of these results are doubtful; see the notes after them.", "values": {"sites": {"Sr": {"Vzz_1e21_V_per_m2": -6.27, "asymmetry": 0.0, "isotope": "87Sr", "quadrupole_coupling_size_MHz": 46.2, "highest_NQR_line_MHz": 7.7}, "Cu1": {"Vzz_1e21_V_per_m2": 6.19, "asymmetry": 0.0, "Vzz_axis": "along c", "isotope": "63Cu", "quadrupole_coupling_size_MHz": 32.9, "highest_NQR_line_MHz": 16.5}, "Cu2": {"Vzz_1e21_V_per_m2": 4.42, "asymmetry": 0.0, "Vzz_axis": "along c", "isotope": "63Cu", "quadrupole_coupling_size_MHz": 23.5, "highest_NQR_line_MHz": 11.8}, "Zn": {"Vzz_1e21_V_per_m2": 8.25, "asymmetry": 0.0, "isotope": "67Zn", "quadrupole_coupling_size_MHz": 24.3, "highest_NQR_line_MHz": 7.3}}}, "structure": {"cell": {"a": 4.23, "c": 16.002}, "sites": [["Sr", "3a", 0, 0, 0], ["Cu", "3a", 0, 0, 0.1903], ["Cu", "3a", 0, 0, 0.5046], ["Zn", "3a", 0, 0, 0.8099]], "relaxed_in": "r²SCAN", "starting_structure": "a calculated one from the Alexandria database"}, "ground_state": {"method": "r²SCAN", "program": "dft", "energy_above_hull_meV_per_atom": 24, "magnetic_order": "none"}, "notes_on_the_results": {"notes": ["By Löwdin's projections, Cu1's d orbitals hold 9.80 electrons, and dxy + dx²−y² − (dxz + dyz)/2 − dz² is −0.02, with z along the axis of Vzz; Cu2's d orbitals hold 9.80 electrons, and dxy + dx²−y² − (dxz + dyz)/2 − dz² is −0.03, with z along the axis of Vzz. These counts move charge from anions to cations, so they compare only between sites with like neighbours, and to about 0.03 electron. A positive imbalance makes Vzz more positive, but uneven p orbitals, which aren't counted, often outweigh it.", "At Sr and Zn, a coarser mesh of k-points may change the gradient by up to a quarter, or by 0.04 × 10²¹ V/m² where it is small.", "The remaining notes are on the crystal's structure and ground state.", "The crystal lies 24 meV per atom above another structure of this formula, one from OQMD in space group R-3m."]}, "run_times": {"this_property": ["r²SCAN single point with electric field gradients (4 atoms, 16,000 k-points): 66 s on 16 vCPUs (Intel Xeon).", "r²SCAN single point with electric field gradients (4 atoms, 5,292 k-points): 97 s on 4 vCPUs (Intel Xeon).", "r²SCAN single point (4 atoms, 2,560 k-points): 59 s on 4 vCPUs (Intel Xeon).", "Together these used 28 vCPU-minutes."]}}